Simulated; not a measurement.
{"formula": "La2ScPt7P3", "space_group": "I-4m2", "property": "band gap", "method": {"name": "HSE06, without phonons or spin–orbit coupling, but for the values that name the coupling", "program": "dft", "known_error": "In our tests HSE06 closed several narrow gaps, of up to 0.3 eV, and an optical one of 0.75 eV. A zero can also be false where the real crystal has a lower symmetry."}, "structure": {"cell": {"a": 4.142, "c": 27.122}, "sites": [["La", "4e", 0, 0, 0.1656], ["Sc", "2a", 0, 0, 0], ["Pt", "2b", 0, 0, 0.5], ["Pt", "4e", 0, 0, 0.2918], ["Pt", "4f", 0, 0.5, 0.0718], ["Pt", "4f", 0, 0.5, 0.5725], ["P", "2c", 0, 0.5, 0.25], ["P", "4e", 0, 0, 0.3813]], "relaxed_in": "r²SCAN", "starting_structure": "a guess, made by putting other elements into another crystal's structure, and relaxing or resizing it with learned potentials"}, "values": {"band_gap_eV": 0.0, "band_gap_with_spin_orbit_eV": 0.0}, "ground_state": {"method": "r²SCAN", "program": "dft", "energy_above_hull_meV_per_atom": 0, "band_gap_eV": 0.0, "band_gap_with_spin_orbit_eV": 0.0, "magnetic_order": "none"}, "notes_on_the_results": {"notes": ["When HSE06 is made self-consistent with spin–orbit coupling, there is still no gap."]}, "run_times": {"this_property": ["HSE06 single point with band energies (13 atoms, 81 k-points, bands at 9 k-points): 52 s on 16 vCPUs (AMD EPYC).", "r²SCAN+SOC single point with band energies (13 atoms, 128 k-points, with a search for the band edges over many further k-points): 38 s on 16 vCPUs (AMD EPYC).", "HSE06+SOC single point with band energies (13 atoms, 81 k-points, bands at 3 k-points): 4.3 min on 32 vCPUs (AMD EPYC).", "Together these used 2.7 vCPU-hours."]}}